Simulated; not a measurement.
{"formula": "AgPdF4", "space_group": "P2_1/c", "property": "refractive index and optical absorption", "method": {"name": "r²SCAN by independent particles, moved to HSE06's gap, without excitons, local fields, phonons or spin–orbit coupling", "program": "dft", "known_error": "We have no test on magnets, and in our tests on 54 other crystals with direct gaps over 1.2 eV, it missed the refractive index measured below the gap by 3% on average."}, "notes": ["The onsets share the error of HSE06's gap. In our one test on a magnet of a 4d or 5d metal HSE06's gap was about 2 eV wider than the measured one, and in 44 magnetic insulators of 3d metals it missed by 0.7 eV on average.", "The remaining notes are on the crystal's structure and ground state.", "r²SCAN can choose the wrong magnetic order, or give one to a crystal that really has none."], "caution": "Some of these results are doubtful; see the notes after them.", "values": {"refractive_index_at_long_wavelengths": 2.47, "electronic_permittivity": 6.12, "refractive_index_at_589_nm": 2.52, "refractive_index_at_589_nm_by_polarisation": {"at 23° from a": 2.33, "along b": 2.6, "at 31° from c": 2.63}, "birefringence_at_long_wavelengths": 0.412, "birefringence_at_589_nm": 0.292, "abbe_number": null, "onset_of_direct_absorption_at_1_per_μm_eV": 1.43, "onset_above_band_gap_eV": 0.14, "onset_of_direct_absorption_at_10_per_μm_eV": 1.61, "direct_absorption_at_589_nm_per_μm": 21, "efficiency_of_an_ideal_solar_cell_0.5_μm_thick_by_direct_absorption_percent": 29.4}, "structure": {"cell": {"a": 5.603, "b": 5.317, "c": 5.481, "beta": 97.32}, "sites": [["Ag", "2a", 0, 0, 0], ["Pd", "2d", 0.5, 0, 0.5], ["F", "4e", 0.1868, 0.1507, 0.3917], ["F", "4e", 0.3689, 0.8068, 0.8085]], "relaxed_in": "r²SCAN", "starting_structure": "a calculated one from the Alexandria database"}, "ground_state": {"method": "r²SCAN", "program": "dft", "energy_above_hull_meV_per_atom": 11, "magnetic_order": "antiferromagnetic"}, "notes_on_the_results": {"notes": ["Every transition is moved up by 1.01 eV, which makes the least direct gap 1.29 eV, as in HSE06. That is also its band gap.", "The transition across r²SCAN's least direct gap is forbidden or nearly so: its Kane energy 2|p|²/m is under 0.01 eV. No transition at that point up to 3.0 eV higher has a mean Kane energy of 1 eV.", "Some polarisation reaches 1 per μm at 1.41 eV, and at 1.63 eV all of them do, a spread of 0.22 eV. The first polarisation lies at 26° from a and the last at 21° from c, 77° apart.", "Up to 8 eV, the mean ε₂, smoothed by 0.1 eV, has peaks of 7.5 at 1.8 eV, 7.0 at 2.7 eV, 3.0 at 6.7 eV and 2.9 at 7.6 eV.", "Light of 589 nm lies above the direct gap, so the index there is the real part of a complex one, which we haven't tested and which can change fast with the wavelength. The mean index rises by 0.1865 from 656 to 486 nm, for an Abbe number of 8.1, which doesn't count, since the crystal absorbs at or near those wavelengths.", "Sunlight (AM1.5G) offers 36.0 mA/cm² above the band gap of 1.29 eV, of which a film 500 nm thick on a mirror, with no reflection at its front, absorbs 32.2. With only the radiative loss of a perfect absorber with that gap, a film's efficiency would be 29.4%. That is as uncertain as the absorption near the edge.", "The shift exceeds the gap that it corrects, so the strength of the absorption near the edge is uncertain. Where that absorption is strong, the index is uncertain too, even at long wavelengths. In a magnet one shift for all transitions is crude, and those within an ion's own shell, which colour many such crystals, are missing.", "The remaining notes are on the crystal's structure and ground state.", "The crystal's relaxation moved far from the starting structure.", "Started from a learned potential's guess instead, DFT relaxes the crystal into another form, with space group P2_1/c and 13.39 Å³ per atom, which is 6 meV per atom lower, and which the energy above the hull doesn't count.", "Without a U, the gap in r²SCAN of a compound with moments on an open d shell can be several times too narrow."]}, "run_times": {"this_property": ["HSE06 single point with band energies (24 atoms, 24 k-points, bands at 5 k-points, spin-polarised): 59 s on 16 vCPUs (AMD EPYC).", "r²SCAN single point with independent-particle optics (24 atoms, 294 k-points, 221 bands, k·p interpolation between the k-points, spin-polarised): 3.7 min on 16 vCPUs (AMD EPYC).", "r²SCAN single point with independent-particle optics (24 atoms, 294 k-points, 1 k-point for the optics, 48 empty bands, spin-polarised): 71 s on 16 vCPUs (AMD EPYC).", "Together these used 94 vCPU-minutes."]}}